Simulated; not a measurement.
{"formula": "Gd4Zn5Ge6", "space_group": "Cmc2_1", "property": "plasma frequency and Fermi velocity", "method": {"name": "r²SCAN", "program": "The DFT code and BoltzTraP2 26.3.1", "known_error": "In our tests on 28 metals, its plasma frequencies missed the measured ones by 13% in the median and were mostly too high, most of all in the magnets Fe and FeSn, at 1.7 and 2.6 times the measured."}, "notes": ["BoltzTraP2 interpolated the bands from 3198 irreducible k-points. The sums over the Fermi surface are at 300 K, without spin–orbit coupling. The plasma frequency is Drude's, unscreened. All electrons are taken to have one mean free path λ, which isn't calculated. Correlations that make electrons heavier are left out.", "These are the figures of the magnetic order that is given, and can change much with that order.", "The remaining notes are on the crystal's structure and ground state.", "r²SCAN can choose the wrong magnetic order in a metal."], "caution": "Some of these results are doubtful; see the notes after them.", "structure": {"cell": {"a": 4.24, "b": 18.593, "c": 15.393}, "sites": [["Gd", "4a", 0, 0.018, 0], ["Gd", "4a", 0, 0.0319, 0.2618], ["Gd", "4a", 0, 0.1695, 0.8034], ["Gd", "4a", 0, 0.1763, 0.4456], ["Zn", "4a", 0, 0.1509, 0.1269], ["Zn", "4a", 0, 0.2993, 0.1254], ["Zn", "4a", 0, 0.3457, 0.7717], ["Zn", "4a", 0, 0.3507, 0.4809], ["Zn", "4a", 0, 0.4336, 0.1831], ["Ge", "4a", 0, 0.1138, 0.6187], ["Ge", "4a", 0, 0.2205, 0.9886], ["Ge", "4a", 0, 0.2251, 0.2635], ["Ge", "4a", 0, 0.4326, 0.629], ["Ge", "4a", 0, 0.4317, 0.9031], ["Ge", "4a", 0, 0.44, 0.3538]], "relaxed_in": "r²SCAN", "starting_structure": "a measured one from the Crystallography Open Database"}, "values": {"plasma_frequency_eV": 1.06, "rms_fermi_velocity_1e5_m_per_s": 3.4, "resistivity_times_mean_free_path_1e-16_ohm_m2": 162, "lowest_plasma_frequency_eV": 0.76, "highest_plasma_frequency_eV": 1.31, "resistivity_times_mean_free_path_along_best_axis_1e-16_ohm_m2": 112, "resistivity_times_mean_free_path_along_worst_axis_1e-16_ohm_m2": 278, "spin_polarisation_of_current_percent": 3}, "ground_state": {"method": "r²SCAN", "program": "dft", "energy_above_hull_meV_per_atom": 0, "magnetic_order": "ferrimagnetic", "kind_of_order_is_decided_in_this_method": false}, "notes_on_the_results": {"notes": ["The plasma frequency is 1.31 eV along a, 1.04 along c and 0.76 along b, with a root mean square of 1.06.", "The resistivity times λ is 112 × 10⁻¹⁶ Ω m² along a, 165 along c and 278 along b, with a harmonic mean of 162.", "The mean plasma frequency is 0.76 eV for the spin of the positive moments and 0.74 eV for the spin of the negative moments, which add in squares. In these sums the two spins have 0.04 and 0.04 states per eV and atom, with root-mean-square velocities of 3.36 and 3.44 × 10⁵ m/s. With one relaxation time, the current's spin polarisation is 3%, in favour of the spin of the positive moments.", "In this method it has few carriers, whose number rests on a slight overlap of the bands, so these figures are only rough.", "The remaining notes are on the crystal's structure and ground state.", "The magnetic order is undecided, since the lowest states are too close to rank with confidence. Its opposed Gd moments are equal, as in an antiferromagnet, and it counts as ferrimagnetic only because no symmetry relates their sites."]}, "run_times": {"this_property": ["r²SCAN single point with band energies, 21 runs (30 atoms, 160 k-points, spin-polarised): from 2.1 min (bands at 34 k-points) to 22 min (bands at 400 k-points) on 16 vCPUs, summing to 3.8 h.", "BoltzTraP2, band interpolation and Boltzmann transport, 5 runs (30 atoms): from 2 s (16 bands, 34 irreducible k-points) to 10 s (19 bands, 1,158 irreducible k-points) on 4 vCPUs, summing to 21 s.", "BoltzTraP2, band interpolation and Boltzmann transport (30 atoms, 19 bands, 3,198 irreducible k-points): 89 s on 32 vCPUs (AMD EPYC).", "Together these used 61 vCPU-hours."]}}